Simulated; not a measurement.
{"formula": "Bi4Cu3V2O14", "space_group": "P-1", "property": "dielectric response", "method": {"name": "r²SCAN finite displacements for the vibrations and the Born charges, by forces and Berry phases, and HSE06 perturbation theory for the electronic permittivity, at 0 K, in its magnetic order", "program": "dft", "known_error": "In our tests of this method on magnetic insulators in which HSE06 gave a value, most of them with a U, the electronic permittivity was typically 5% from the measured one (12 crystals, whose mean errors reached 10%), and the static one typically 7% (15, many measured at room temperature, whose mean errors reached 21%)."}, "notes": ["Perturbation theory here doesn't take r²SCAN with spin, so the electronic permittivity is HSE06's, on the same structure.", "The indices and the reflectance, at normal incidence, hold well below the gap and above the vibrations, and the polarisability is by Clausius and Mossotti's relation. A single permittivity is a mean over directions, and the single index and the reflectance follow from the mean electronic permittivity. The principal indices are listed lowest first, and the birefringence is their spread.", "Tensors have x along a and y in the plane of a and b, and a Born tensor is that of the atom at its site's listed position, with a row for each direction of the field. An element's sites are numbered in the structure's order.", "The listed frequencies are harmonic, at Γ and transverse, with each degenerate set given once, and a negative one is imaginary. Stability away from Γ wasn't calculated.", "The values leave out spin–orbit coupling.", "The remaining notes are on the crystal's structure and ground state.", "r²SCAN can choose the wrong magnetic order, or give one to a crystal that really has none."], "caution": "Some of these results are doubtful; see the notes after them.", "structure": {"cell": {"a": 5.307, "b": 7.96, "c": 8.068, "alpha": 74.55, "beta": 89.72, "gamma": 70.67}, "sites": [["Bi", "2i", 0.1118, 0.7945, 0.6987], ["Bi", "2i", 0.4333, 0.1543, 0.639], ["Cu", "1a", 0, 0, 0], ["Cu", "2i", 0.3605, 0.2225, 0.0202], ["V", "2i", 0.255, 0.5722, 0.2487], ["O", "2i", 0.0082, 0.3431, 0.9035], ["O", "2i", 0.194, 0.6847, 0.4058], ["O", "2i", 0.2201, 0.0463, 0.1661], ["O", "2i", 0.2474, 0.9989, 0.5045], ["O", "2i", 0.2922, 0.9251, 0.8581], ["O", "2i", 0.3374, 0.3346, 0.3334], ["O", "2i", 0.4715, 0.3904, 0.8456]], "relaxed_in": "r²SCAN", "starting_structure": "a measured one from the Crystallography Open Database"}, "values": {"static_permittivity": null, "electronic_permittivity": 4.98, "ionic_permittivity": null, "refractive_index": 2.23, "principal_refractive_indices": [2.163, 2.236, 2.296], "birefringence": 0.133, "reflectance_below_the_gap": 0.145, "electronic_polarisability_Å3_per_formula_unit": 42.0, "static_permittivity_tensor": null, "electronic_permittivity_tensor": [[5.2, 0.05, 0.13], [0.05, 4.72, -0.09], [0.13, -0.09, 5.04]], "born_charges_e": [{"site": "Bi1", "mean": 4.55, "tensor": [[4.82, -0.33, 0.12], [-0.27, 4.13, 0.63], [-0.06, 0.66, 4.7]]}, {"site": "Bi2", "mean": 4.7, "tensor": [[4.7, 0.59, 0.18], [0.4, 4.18, -0.63], [0.33, 0.03, 5.21]]}, {"site": "Cu1", "mean": 1.78, "tensor": [[1.84, -0.12, 0.02], [0.05, 1.47, 0.63], [-0.06, 0.7, 2.02]]}, {"site": "Cu2", "mean": 1.96, "tensor": [[2.51, 0.09, -0.01], [0.04, 1.3, -0.4], [0.09, -0.74, 2.08]]}, {"site": "V", "mean": 4.05, "tensor": [[3.66, -0.01, 0.58], [0.1, 4.83, -0.31], [0.22, -0.54, 3.65]]}, {"site": "O1", "mean": -2.11, "tensor": [[-2.79, 0.62, -1.81], [0.52, -1.14, 0.6], [-1.29, 0.57, -2.4]]}, {"site": "O2", "mean": -2.21, "tensor": [[-1.55, -0.34, -0.12], [-0.17, -2.63, -1.7], [0.03, -1.48, -2.46]]}, {"site": "O3", "mean": -2.25, "tensor": [[-2.48, 0.77, -0.13], [0.58, -1.83, -0.06], [-0.27, -0.02, -2.45]]}, {"site": "O4", "mean": -2.77, "tensor": [[-2.87, -0.22, -0.14], [-0.1, -2.45, -0.07], [0.07, -0.18, -3.0]]}, {"site": "O5", "mean": -2.16, "tensor": [[-2.36, -0.7, 0.06], [-0.41, -1.76, -0.25], [-0.13, -0.31, -2.35]]}, {"site": "O6", "mean": -2.71, "tensor": [[-1.59, -0.09, 0.05], [-0.32, -4.07, 1.68], [0.15, 1.46, -2.48]]}, {"site": "O7", "mean": -1.93, "tensor": [[-2.96, -0.32, 1.21], [-0.4, -1.32, 0.21], [0.89, 0.2, -1.5]]}], "infrared_active_frequencies_cm-1": [-24, 52, 80, 86, 103, 110, 116, 128, 144, 157, 165, 170, 229, 265, 278, 290, 291, 318, 336, 358, 364, 378, 390, 414, 449, 463, 483, 558, 577, 787, 803, 813, 908], "permittivity_that_each_adds": null, "other_optical_frequencies_cm-1": [38, 54, 54, 73, 85, 94, 108, 118, 130, 151, 158, 163, 172, 212, 290, 294, 298, 311, 329, 359, 368, 376, 405, 430, 443, 473, 523, 539, 582, 761, 808, 821, 913], "highest_polar_longitudinal_frequency_cm-1": 944}, "ground_state": {"method": "r²SCAN", "program": "dft", "energy_above_hull_meV_per_atom": 0, "magnetic_order": "antiferromagnetic"}, "notes_on_the_results": {"notes": ["The static permittivity is too unsure to count as a result. A polar vibration, at 24i cm⁻¹, is too near zero to tell whether the crystal would distort, since for such a vibration a real frequency under 60 cm⁻¹ can't be told from an imaginary one. From the electrons and the real vibrations alone, the static permittivity would be principal values of 17.2, 19.9 and 37.7, with a mean of 24.9. That leaves out a polar vibration that came out imaginary or at zero, so a real crystal's value may be far higher for a field along that vibration's dipole.", "The lowest optical vibration's kinetic energy is 75% O and 19% Bi, and the highest one's 89% O and 11% V.", "By site, the lowest vibration's kinetic energy is 36% O2, 27% O1 and 12% Bi2.", "Where the gap without exact exchange is narrow or closed, as it is here, HSE06's electronic permittivity can be far off.", "The structure's symmetry forbids piezoelectricity.", "For comparison, the crystal was relaxed again and calculated wholly in PBEsol, with a U of 7 eV on Cu and 2.4 eV on V. Its volume there is 0.9% smaller. Its gap on the k-mesh is then 1.68 eV. That gives a mean electronic permittivity of 6.05 and no firm static one, with the lowest vibration at 23 cm⁻¹. That relaxation, and any run in PBEsol with phonons or Berry phases, count in this record's times, but not in its values.", "The remaining notes are on the crystal's structure and ground state.", "Without a U, the gap in r²SCAN of a compound with moments on an open d shell can be several times too narrow."]}, "run_times": {"this_property": ["r²SCAN finite-difference Γ-point phonons with their ground state (46 atoms, 48 k-points, spin-polarised): 7.8 h on 16 vCPUs (AMD EPYC).", "r²SCAN single point with Berry-phase polarisation, 70 runs (46 atoms, 100 k-points, spin-polarised): 12 to 42 min each on 16 vCPUs, summing to 26 h.", "HSE06 single point (46 atoms, 18 k-points, spin-polarised): 2.9 min on 16 vCPUs (AMD EPYC).", "HSE06 DFPT permittivity and Born charges with their ground state (46 atoms, 18 k-points, spin-polarised): 8.8 h on 32 vCPUs (AMD EPYC).", "PBEsol+U single point, 3 runs (46 atoms, spin-polarised): from 16 s (18 k-points) to 54 s (75 k-points) on 16 vCPUs (AMD EPYC), summing to 90 s.", "PBEsol+U search for the lowest filling of the orbitals (46 atoms, 6 k-points, spin-polarised, light settings): 82 s on 4 vCPUs (AMD EPYC).", "PBEsol+U relaxation (46 atoms, 18 k-points, spin-polarised, 10 steps): 56 s on 16 vCPUs (AMD EPYC).", "PBEsol+U single point with band energies, 3 runs (46 atoms, 75 k-points, spin-polarised): from 67 s (bands at 15 k-points) to 2.1 min (bands at 94 k-points) on 16 vCPUs (AMD EPYC), summing to 5.2 min.", "PBEsol+U DFPT Γ-point phonons, permittivity and Born charges with their ground state (46 atoms, 24 k-points, further k-points of its own for the field's response, spin-polarised): 11 min on 16 vCPUs (AMD EPYC).", "Together these used 834 vCPU-hours."]}}